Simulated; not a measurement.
{"formula": "CoBr2", "space_group": "P-3m1", "property": "relaxed structure and ground state", "method": {"name": "r²SCAN+D4", "program": "dft", "in_general": "The crystal is relaxed with density functional theory in a plane-wave PAW code, using r²SCAN+D4, with spin. That is r²SCAN, a meta-GGA functional, with the D4 correction for dispersion forces. DFT starts from a learned potential's guess (PET-MAD or PET-OMat) where that lies near the starting structure, and from the starting structure too where the guess goes far. A few collinear magnetic orders are tried wherever a moment survives, and the relaxation keeps the starting symmetry unless such an order lowers it. All this is at 0 K, for perfectly ordered crystals, without zero-point energy, spin–orbit coupling or a Hubbard U. D4 adds an attraction between pairs of atoms, whose strength goes by their elements, their numbers of neighbours and their estimated charges, and a term for triples. For many elements the pairs' strength can change abruptly with the number of neighbours, which put steps of up to 40 meV per atom in the energies of their measured crystals as we scaled the cells. Such steps turned up with Be, Na, Mg, K, Ca, Cr, Mn, Fe, Co, Ni, Rb, Sr, Tc, Ru, Pd, In, Sn, Cs, Ba, Eu, Re, Os, Tl and Pb, though seldom with some of them. Smaller ones, of up to about 7 meV per atom, also turned up with some of the other elements, most often Mo and W."}, "notes": ["The dispersion term of r²SCAN+D4 can change abruptly with an atom's number of neighbours. As we scaled measured crystals' cells, this put steps of up to 9 meV per atom in the energies of some with Co. We didn't check this crystal or its elements' references for such a step. One could make its cell and energy wrong."], "values": {"volume_Å3_per_atom": 24.64, "density_g_per_cm3": 4.91, "formation_energy_eV_per_atom": -0.633, "band_gap_eV": 1.5, "least_direct_gap_eV": 1.57, "magnetic_order": "antiferromagnetic", "net_spin_moment_μB_per_formula_unit": 0.0, "largest_atomic_spin_moment_μB": 2.58}, "structure": {"cell": {"a": 3.729, "c": 6.138}, "sites": [["Co", "1a", 0, 0, 0], ["Br", "2d", "1/3", "2/3", 0.2322]], "relaxed_in": "r²SCAN+D4", "starting_structure": "a calculated one from the Materials Project", "before_relaxation": {"space_group": "P-3m1", "cell": {"a": 3.743, "c": 6.413}, "sites": [["Co", "1a", 0, 0, 0], ["Br", "2d", "1/3", "2/3", 0.222]]}}, "measured": ["Measured at an unlisted temperature: a = 3.728 Å and c = 6.169 Å (Wilkinson et al., Physical Review, 1959; COD 9016149). The relaxed volume is 0.5% smaller. Only the cell is compared, since that entry's coordinates are uncertain."], "notes_on_the_results": {"notes": ["Relaxed CoBr₂: space group P-3m1, 3 atoms in the primitive cell, 24.64 Å³ per atom, 4.91 g/cm³", "Neighbours: Co has 6 Br at 2.58 Å [CoBr₆ octahedron]. Br has 3 Co at 2.58 Å. The shortest Co–Co distance is 3.73 Å.", "The strongest bonds, judged by their lengths, form layers, and the shortest contact between those is Br–Br at 3.93 Å.", "Formation energy: −0.633 eV per atom, from ferromagnetic fcc Co (space group Fm-3m; r²SCAN+D4 puts this form 26 meV per atom lower than hcp Co) and solid Br₂ (space group Cmce).", "Magnetism: antiferromagnetic, with no net moment. Spins are parallel out to 3.73 Å, and opposed in all of the Co–Co pairs at 6.14 Å and in none at 6.46 Å. The spins form alternating (001) layers, 6.1 Å apart. The moments within atomic spheres, whose radii are about 0.4 of each atom's shortest bond and so grow with it, are Co ±2.58, Br ±0.14 μB.", "This is the lowest state found from seven collinear starts. On the structure relaxed from parallel spins, rougher runs with fewer k-points give the states these energies in meV per Co, by the share of Co–Co pairs that are opposed: this order (none at 3.73 Å, all at 6.16 Å and none at 6.46 Å), −3.5; parallel, 0; 2/3 at 3.73 Å, all at 6.16 Å and 1/3 at 6.46 Å, +1.5; 2/3 at 3.73 Å, none at 6.16 Å and 1/3 at 6.46 Å, +1.9. With each relaxed and with the full k-points, this state lies 3.7 meV per Co below parallel spins. The list leaves out further states, from +4.9 up.", "Band gap (r²SCAN+D4): 1.50 eV, indirect. The least direct gap is 1.57 eV. That is in the zone of the magnetic cell, which is twice as large as the crystal's primitive cell and folds its bands."]}, "run_times": {"this_calculation": ["r²SCAN+D4 single point, 10 runs: from 4 s (3 atoms, 108 k-points, light settings) to 48 s (12 atoms, 48 k-points, spin-polarised, light settings) on 4 vCPUs (Intel Xeon), summing to 2.9 min.", "r²SCAN+D4 relaxation, 3 runs (3 atoms, spin-polarised): from 22 s (144 k-points, 2 steps) to 46 s (600 k-points, 2 steps) on 4 vCPUs (Intel Xeon), summing to 1.7 min.", "r²SCAN+D4 relaxation (6 atoms, 300 k-points, spin-polarised, 6 steps): 27 s on 16 vCPUs (Intel Xeon).", "r²SCAN+D4 single point with band energies, 2 runs (6 atoms, 300 k-points, spin-polarised): 31 s (bands at 21 k-points) and 37 s (bands at 61 k-points) on 4 vCPUs (Intel Xeon).", "Together these used 30 vCPU-minutes."]}}